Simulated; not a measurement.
{"formula": "BaSnS2", "space_group": "Pm", "property": "effective masses", "method": {"name": "r²SCAN+rVV10 without spin–orbit coupling or phonons, as the bare bands' conductivity masses, averaged over each edge's carriers at 300 K", "program": "The DFT code and BoltzTraP2 26.3.1", "known_error": "In our tests against HSE06 with spin–orbit coupling, r²SCAN's mean masses were 8% off for the electrons of 12 semiconductors and 13% off for the holes of nine, which were mostly too light."}, "notes": ["A carrier's mass is the harmonic mean over directions.", "The distance to the next band is the least at one k-point, among the states within 0.1 eV of the edge.", "Spin–orbit coupling on its heavy atoms can change the masses markedly.", "Coordinates of k are in the reciprocal axes of the conventional cell."], "caution": "The crystal's structure or ground state is in some doubt; see the notes after the results.", "values": {"electron_mass_mₑ": 0.35, "electron_masses_by_direction_mₑ": {"at 6° from the normal to the bc plane": 0.22, "along b": 0.33, "at 6° from c": 0.96}, "electron_density_of_states_mass_mₑ": 0.63, "effective_density_of_conduction_states_at_300_K_per_cm3": 1.3e+19, "conduction_bottom_at": "near k = (0.48, 0, −0.36)", "distance_to_the_next_conduction_band_eV": 1.35, "hole_mass_mₑ": 0.39, "hole_masses_by_direction_mₑ": {"along b": 0.27, "at 6° from a": 0.29, "at 6° from the normal to the ab plane": 1.8}, "hole_density_of_states_mass_mₑ": 0.53, "effective_density_of_valence_states_at_300_K_per_cm3": 9.6e+18, "valence_top_at": "zone-boundary point k = (0.5, 0, −0.5)", "distance_to_the_next_valence_band_eV": 1.9}, "structure": {"cell": {"a": 4.353, "b": 4.347, "c": 6.107, "beta": 105.54}, "sites": [["Ba", "1a", 0, 0, 0], ["Sn", "1b", 0.3706, 0.5, 0.4716], ["S", "1a", 0.7244, 0, 0.4508], ["S", "1b", 0.4631, 0.5, 0.8879]], "relaxed_in": "r²SCAN+rVV10", "starting_structure": "a calculated one from the Alexandria database"}, "ground_state": {"method": "r²SCAN+rVV10", "program": "dft", "energy_above_hull_meV_per_atom": 8, "magnetic_order": "none"}, "notes_on_the_results": {"notes": ["The remaining notes are on the crystal's structure and ground state.", "The crystal lies 8 meV per atom above another structure of this formula, a measured one (COD 2106986) in space group P2_1/c.", "At its size, the gap in r²SCAN+rVV10 is typically 20 to 40% too narrow, by our tests, and can be under half the real one."]}, "run_times": {"this_property": ["r²SCAN+rVV10 single point with band energies, 6 runs (4 atoms, 90 k-points): from 7 s (bands at 1 k-point) to 17 s (bands at 320 k-points) on 4 vCPUs (AMD EPYC), summing to 74 s.", "BoltzTraP2, band interpolation and Boltzmann transport (4 atoms, 2 bands, 635 irreducible k-points): 11 s on 4 vCPUs (AMD EPYC).", "Together these used 5.7 vCPU-minutes."]}}